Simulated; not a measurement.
{"formula": "AgCu2F6", "space_group": "P2_1/c", "property": "refractive index and optical absorption", "method": {"name": "r²SCAN by independent particles, moved to HSE06's gap, without excitons, local fields, phonons or spin–orbit coupling", "program": "dft", "known_error": "We have no test on magnets, and in our tests on 54 other crystals with direct gaps over 1.2 eV, it missed the refractive index measured below the gap by 3% on average."}, "notes": ["The onsets share the error of HSE06's gap. In our tests on 44 magnetic insulators of 3d metals, HSE06 missed the measured gap, mostly an edge of absorption, by 0.7 eV on average, and was usually too wide.", "The remaining notes are on the crystal's structure and ground state.", "r²SCAN can choose the wrong magnetic order, or give one to a crystal that really has none."], "caution": "Some of these results are doubtful; see the notes after them.", "structure": {"cell": {"a": 4.755, "b": 4.683, "c": 10.713, "beta": 108.1}, "sites": [["Ag", "2a", 0, 0, 0], ["Cu", "4e", 0.3371, 0.0031, 0.3306], ["F", "4e", 0.0591, 0.2106, 0.8346], ["F", "4e", 0.2869, 0.6756, 0.9823], ["F", "4e", 0.4147, 0.198, 0.1885]], "relaxed_in": "r²SCAN", "starting_structure": "a calculated one from the Alexandria database"}, "values": {"refractive_index_at_long_wavelengths": 1.85, "electronic_permittivity": 3.41, "refractive_index_at_589_nm": 1.99, "refractive_index_at_589_nm_by_polarisation": {"at 43° from c": 1.81, "along b": 2.07, "at 25° from a": 2.08}, "birefringence_at_long_wavelengths": 0.227, "birefringence_at_589_nm": 0.265, "abbe_number": 4.8, "onset_of_direct_absorption_at_1_per_μm_eV": 2.86, "onset_above_band_gap_eV": 0.08, "onset_of_direct_absorption_at_10_per_μm_eV": 2.88, "direct_absorption_at_589_nm_per_μm": 0, "efficiency_of_an_ideal_solar_cell_0.5_μm_thick_by_direct_absorption_percent": 6.0}, "ground_state": {"method": "r²SCAN", "program": "dft", "energy_above_hull_meV_per_atom": 15, "magnetic_order": "antiferromagnetic"}, "notes_on_the_results": {"notes": ["Every transition is moved up by 2.14 eV, which makes the least direct gap 2.86 eV, as in HSE06. The band gap in HSE06 is 2.78 eV, and without phonons nothing is absorbed between the two.", "The transition across r²SCAN's least direct gap is forbidden or nearly so: its Kane energy 2|p|²/m is under 0.01 eV. No transition at that point up to 3.0 eV higher has a mean Kane energy of 1 eV. But absorption is strong just above that gap, so the transition across the least direct gap doesn't describe the edge.", "Up to 10 eV, the mean ε₂, smoothed by 0.1 eV, has 5 peaks, of which the lowest in energy and the most prominent are 3.6 at 3.0 eV, 4.0 at 4.2 eV, 1.3 at 6.8 eV and 1.3 at 8.3 eV.", "Sunlight (AM1.5G) offers 3.2 mA/cm² above the band gap of 2.78 eV, of which a film 500 nm thick on a mirror, with no reflection at its front, absorbs 2.6 by direct transitions. With only the radiative loss of a perfect absorber with that gap, a film's efficiency would be 6.0%. That is as uncertain as the absorption near the edge.", "The shift exceeds the gap that it corrects, so the strength of the absorption near the edge is uncertain. Where that absorption is strong, the index is uncertain too, even at long wavelengths. In a magnet one shift for all transitions is crude, and those within an ion's own shell, which colour many such crystals, are missing.", "The remaining notes are on the crystal's structure and ground state.", "The crystal's relaxation began in space group P4_2/mnm with 18 atoms in the primitive cell, and didn't keep that symmetry.", "Against the structure on which the magnetic orders were first compared, the lowest one's relaxation strains the crystal by up to 7.1% and shifts atoms by up to 0.19 Å.", "Without a U, the gap in r²SCAN of a compound with moments on an open d shell can be several times too narrow."]}, "run_times": {"this_property": ["HSE06 single point with band energies (36 atoms, 18 k-points, bands at 9 k-points, spin-polarised): 73 s on 32 vCPUs (AMD EPYC).", "r²SCAN single point with independent-particle optics (36 atoms, 256 k-points, 299 bands, k·p interpolation between the k-points, spin-polarised): 4.0 min on 16 vCPUs (AMD EPYC).", "r²SCAN single point with independent-particle optics (36 atoms, 256 k-points, 1 k-point for the optics, 45 empty bands, spin-polarised): 1.8 min on 16 vCPUs (AMD EPYC).", "Together these used 2.2 vCPU-hours."]}}